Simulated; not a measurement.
{"formula": "TiGeSe", "space_group": "P4/nmm", "property": "band gap", "method": {"name": "HSE06, without phonons or spin–orbit coupling", "program": "dft", "known_error": "In our tests HSE06 closed several narrow gaps, of up to 0.3 eV, and an optical one of 0.75 eV. A zero can also be false where the real crystal has a lower symmetry."}, "notes": ["The calculation keeps the crystal's symmetry, so it could miss a gap that needs orbitals or charges to order, or atoms to pair."], "structure": {"origin_choice": 2, "cell": {"a": 3.598, "c": 7.914}, "sites": [["Ti", "2c", 0.25, 0.25, 0.2623], ["Ge", "2a", 0.75, 0.25, 0], ["Se", "2c", 0.25, 0.25, 0.6221]], "relaxed_in": "r²SCAN", "starting_structure": "a calculated one from the Alexandria database"}, "values": {"band_gap_eV": 0.0}, "ground_state": {"method": "r²SCAN", "program": "dft", "energy_above_hull_meV_per_atom": 51, "band_gap_eV": 0.0, "magnetic_order": "none"}, "notes_on_the_results": {"notes": ["The valence and conduction bands overlap, by at least 0.17 eV."]}, "run_times": {"this_property": ["HSE06 single point with band energies (6 atoms, 144 k-points, bands at 10 k-points): 19 s on 16 vCPUs (AMD EPYC).", "HSE06 single point (6 atoms, 144 k-points): 12 s on 16 vCPUs (AMD EPYC).", "Together these used 8.3 vCPU-minutes."]}}